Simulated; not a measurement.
{"formula": "ZrAl3", "space_group": "I4/mmm", "property": "relaxed structure and ground state", "method": {"name": "r²SCAN-L", "program": "VASP 6.6.1", "in_general": "The crystal is relaxed with density functional theory in VASP, a plane-wave PAW code, using r²SCAN-L, a meta-GGA functional that takes the density's Laplacian in place of the orbitals' kinetic energy, with spin. DFT starts from a learned potential's guess (PET-MAD or PET-OMat) where that lies near the starting structure, and from the starting structure too where the guess goes far. A few collinear magnetic orders are tried wherever a moment survives, and the relaxation keeps the starting symmetry unless such an order lowers it. All this is at 0 K, for perfectly ordered crystals, without zero-point energy, spin–orbit coupling, a Hubbard U or long-range dispersion forces. VASP gives the energies, forces and stresses, and our own optimiser moves the atoms and the cell, with the stress corrected for the finite cutoff. With moments it converges badly in VASP at these settings. In our tests on 16 small magnets a tenth of its runs failed, and only four crystals had a result after four or more hours on 16 CPUs. Four elements that it doesn't take here converged in it to energies that seem too low by over 0.1 eV per atom, and a compound could do the same.", "caveats": ["In our tests this functional took one or more elements, which it isn't run on, to energies that seem too low by over 0.1 eV per atom. A compound could do the same."]}, "values": {"volume_Å3_per_atom": 17.11, "density_g_per_cm3": 4.18, "formation_energy_eV_per_atom": -0.511, "band_gap_eV": 0.0, "magnetic_order": "none"}, "structure": {"cell": {"a": 3.99, "c": 17.19}, "sites": [["Zr", "4e", 0, 0, 0.1188], ["Al", "4c", 0, 0.5, 0], ["Al", "4d", 0, 0.5, 0.25], ["Al", "4e", 0, 0, 0.3739]], "relaxed_in": "r²SCAN-L", "starting_structure": "a measured one from the Crystallography Open Database", "before_relaxation": {"space_group": "I4/mmm", "cell": {"a": 3.999, "c": 17.283}, "sites": [["Zr", "4e", 0, 0, 0.1189], ["Al", "4c", 0, 0.5, 0], ["Al", "4d", 0, 0.5, 0.25], ["Al", "4e", 0, 0, 0.375]]}}, "measured": ["Measured at an unlisted temperature: a = 3.999 Å and c = 17.283 Å (Ma et al., Acta Crystallographica B, 1992; COD 2100751). The relaxed volume is 1.0% smaller. In the measured cell, the relaxed fractional coordinates put every atom within 0.02 Å of its measured place."], "notes_on_the_results": {"notes": ["Relaxed ZrAl₃: space group I4/mmm, 8 atoms in the primitive cell, 17.11 Å³ per atom, 4.18 g/cm³", "Neighbours: Zr has 12 Al (4 at 2.82, 4 at 2.85 and 4 at 3.01 Å) [cuboctahedron]. Al1 has 8 Al (4 at 2.82 and 4 at 2.95 Å) and 4 Zr at 2.85 Å [cuboctahedron]. Al2 has 8 Al (4 at 2.82 and 4 at 2.92 Å) and 4 Zr at 3.01 Å [cuboctahedron]. Al3 has 4 Zr at 2.82 Å and 8 Al (4 at 2.92 and 4 at 2.95 Å) [cuboctahedron]. The shortest Zr–Zr distance is 3.99 Å.", "Formation energy: −0.511 eV per atom, from hcp Zr (space group P6_3/mmc) and fcc Al (space group Fm-3m).", "Magnetism: no moments survive from a start with parallel spins.", "Band gap (r²SCAN-L): none, so it is a metal. Its electrons could fill whole bands, but these overlap the next by at least 1.89 eV. The density of states at the Fermi level, averaged over about 0.1 eV, is 0.24 per eV per atom."]}, "run_times": {"this_calculation": ["VASP, r²SCAN-L single point, 2 runs (8 atoms): 2.4 min (400 k-points) and 3.6 min (75 k-points, spin-polarised, light settings) on 4 vCPUs.", "The learned potential PET-OMat, finite-difference Hessian to precondition DFT's relaxation (8 atoms): 12 s on 4 vCPUs (Intel Xeon).", "VASP, r²SCAN-L relaxation (8 atoms, 144 k-points, 3 steps): 3.8 min on 16 vCPUs (AMD EPYC).", "VASP, r²SCAN-L single point with band energies (8 atoms, 400 k-points, bands at 87 k-points): 2.8 min on 16 vCPUs (AMD EPYC).", "Together these used 2.2 vCPU-hours."]}}